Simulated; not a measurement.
{"formula": "LaYAu2Si2", "space_group": "P-3m1", "property": "Mössbauer parameters", "of": {"nucleus": "197Au"}, "method": {"name": "r²SCAN", "program": "dft", "known_error": "Those of linear gold(I) were 11 to 38% too small, and those of square-planar gold(III) up to 1.9 mm/s off, most of all where the measured one is near zero."}, "notes": ["Spin–orbit coupling is left out, which can move the gradients at and beside Au. In our tests it moved some heavy elements' by next to nothing, and Bi's in Bi₂Se₃ by over half.", "The line was fitted to shifts from −1.47 to +2.45 mm/s, so one outside that range may be further off."], "structure": {"cell": {"a": 4.315, "c": 8.172}, "sites": [["La", "1a", 0, 0, 0], ["Y", "1b", 0, 0, 0.5], ["Au", "2d", "1/3", "2/3", 0.2715], ["Si", "2d", "1/3", "2/3", 0.7428]], "relaxed_in": "r²SCAN", "starting_structure": "a calculated one from the Open Quantum Materials Database"}, "values": {"sites": {"Au": {"isomer_shift_mm_per_s": null, "quadrupole_splitting_mm_per_s": 4.55, "Vzz_1e21_V_per_m2": 42.9, "asymmetry": 0, "Vzz_axis": "along c"}}}, "ground_state": {"method": "r²SCAN", "program": "dft", "energy_above_hull_meV_per_atom": 0, "magnetic_order": "none"}, "notes_on_the_results": {"notes": ["The parameters are for atoms at rest. Velocities are for the γ ray of 77.3 keV. The splitting has the sign of eQVzz, for the ground level's tabulated quadrupole moment Q of +547 mb (Stone, IAEA, INDC(NDS)-0833, 2021).", "At Au the isomer shift comes out as +4.63 mm/s.", "By Löwdin's projections in the DFT code, Au's d orbitals hold 9.53 electrons, and dxy + dx²−y² − (dxz + dyz)/2 − dz² is −0.08, with z along the axis of Vzz. These counts move charge from anions to cations, so they compare only between sites with like neighbours, and to about 0.03 electron. A positive imbalance makes Vzz more positive, but uneven p orbitals, which aren't counted, often outweigh it.", "The isomer shift is against a source in Pt, from the density at the nucleus by a straight line that is fitted to the measured shifts of 12 sites. It misses those by nearly a fifth of their range, so the shift isn't given as a value.", "The remaining notes are on the crystal's structure and ground state.", "The crystal's relaxation began in space group P3m1 with 6 atoms in the primitive cell, and ended within 0.03 Å of the higher symmetry of space group P-3m1."]}, "run_times": {"this_property": ["r²SCAN single point with electric field gradients (6 atoms, 3,630 k-points): 68 s on 4 vCPUs (Intel Xeon).", "r²SCAN single point with electric field gradients on a coarser k-mesh as a check (6 atoms, 1,800 k-points): 68 s on 4 vCPUs (Intel Xeon).", "r²SCAN single point (6 atoms, 882 k-points): 27 s on 4 vCPUs (AMD EPYC).", "Together these used 11 vCPU-minutes."]}}